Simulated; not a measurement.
{"film": "amorphous Ga–Zn oxide (Ga:Zn = 1:1)", "defect": "one added H", "method": "Plane-wave PAW DFT in VASP 6.6.1, with the potentials In_d, Ga_d_GW, Zn, O and H, at 450 eV, in a periodic amorphous cell of about 72 metal atoms, made self-consistent at the one k-point (¼, ¼, ¼). Each run begins with a rough one in PBEsol, which in a charged cell gives a BRMIX warning, as it starts from neutral atoms. Every run is a single point at a structure that r²SCAN relaxed in our DFT code, in a cell that a learned potential had quenched. A defect's structure is a minimum from a search about one site. It needn't be the lowest there, nor its charge the stable one. The cell has one defect for about 100 O, and a uniform background cancels any charge. Its O are matched to the perfect film's by the least movement, which also names any vacant site, and a distance from the defect is from the nearest of that site and its H. r²SCAN and LAK are meta-GGAs, and HSE06 is a screened hybrid. A quadrupole coupling, as NMR sees it, is C_Q = eQV_zz/h, where V_zz is the largest principal value in size of the electric field gradient at the nucleus, with the atoms at rest and no spin. η is that tensor's asymmetry, from 0 to 1, and near 1 the sign of C_Q means little. Q is 2.85783 for ²H, −25.58 for ¹⁷O, 772 for ¹¹⁵In, 107 for ⁷¹Ga and 122 for ⁶⁷Zn, in mb (Pyykkö, Mol. Phys. 116, 1328, 2018), the last good to 8%. The cores are frozen, so their polarisation is left out. The atoms described are any H, any hydroxyl's O, the nearest metal to any H on metal and, where electrons are trapped, the nearby metal or pair of metals whose spheres gain most s electrons in r²SCAN. Beside an H, those must also match the metals that hold the electrons in our DFT code. If that leaves no O or no metal, the most changed one is added, which is that within 4 Å whose 1s level the defect moves most, up or down. In, Ga and Zn count as bonded to O within 2.65, 2.35 and 2.5 Å, and to H within 2.45, 2.2 and 2.25, and H to O within 1.3.", "film's_making": "The film is modelled by 8 cubic, periodic and stoichiometric cells of 162 atoms, with no surface and no hydrogen of their own. A learned potential cooled each from a melt, at 10 K/ps from 1,900 to 700 K, at no pressure. r²SCAN relaxed the cells to zero pressure, though a cube keeps a shear stress of about 1 GPa, and aged them: it put a vacancy (neutral, and +2) or a proton at each O, or a hydride beside each metal atom, relaxed, undid that and relaxed again, and kept any form that was over 0.04 eV lower with no O–O or metal–metal bond. A wider search can still find lower ones. A sputtered or ALD film isn't made so, and its structure may differ.", "known_errors": "Against PySCF's r²SCAN with all electrons in 11 small molecules, the gradients at In, Ga and Zn were on average 10 to 12% too small with the usual potentials, and 2 to 4% with semicore ones, which free the next s and p shells. With either they were about 4% too small at O, and 3% too large at H. In four cells of amorphous InGaZnO₄, semicore potentials raised In's by 10%, Ga's by 9% and Zn's by 4%. No value here is corrected for that. In five defects' cells with the usual potentials, a cutoff of 600 eV or four k-points moved an element's in r²SCAN by under 1% on average. No larger cell was tried, and no second code has repeated a film.", "lab_check": "Against seven measured couplings of Zn, Ga and O in crystalline oxides and hydroxides, r²SCAN's median miss was 20%, which misses our bar of 15%, LAK's 20% and HSE06's 18%. r²SCAN's were 20 to 26% too small at three Ga, 43% at the one Zn, and up to 17% too large at three O. With semicore potentials, which we tried afterwards, its median miss was 18%. We found none at In or H, or in a film.", "series": "Quadrupole couplings: added H atoms in amorphous Ga–Zn oxide (Ga:Zn = 1:1)", "cell": {"name": "cell 8, site 98", "atoms_with_no_defect": "Ga36 Zn36 O90", "side_Å": 12.65, "film's_density_g/cm³": 5.17}, "charge": "−1", "hydrogen_is": "a hydroxyl", "atoms_within_4_Å_of_the_defect_or_described_below,_by_their_numbers_in_this_cell,_xyz_in_Å": "H 162: 0.00 0.00 0.00; O 88: 0.30 0.61 0.70; O 109: -0.09 -0.79 -1.55; Zn 65: -1.13 0.76 1.99; Zn 40: 2.19 0.44 1.17; O 96: -2.50 0.38 0.64; Ga 18: -0.97 -2.27 -0.89; Ga 9: 1.70 -0.08 -2.05; Zn 43: -1.14 0.70 -2.34; O 132: -1.29 -2.24 0.92; Zn 51: 1.28 2.46 -0.43; O 98: 2.59 0.94 -0.70; O 129: 0.59 1.55 -2.47; O 131: 2.63 -1.65 -1.51; O 75: 1.43 -2.78 1.52; O 83: 2.00 2.41 1.60; Zn 37: -2.96 -1.35 1.38; Zn 70: 1.89 -3.01 -0.36; O 79: -0.29 3.54 -0.62; O 117: -0.99 2.86 2.20; Ga 14: -0.30 -3.07 2.23; O 157: 0.21 -3.66 -1.03; Ga 35: -3.55 1.54 -0.22; O 80: -2.92 1.60 -2.02; O 100: 2.74 -0.45 2.73; Ga 32: -1.62 -0.61 3.92", "about_this_form": ["Its H is bonded as at charge +1, and metals nearby trap the two further electrons. Except in Ga-rich films with no In, such forms nearly always lie over their site's form at +1 in HSE06, even with the Fermi level at the conduction edge.", "The film doesn't go back once this defect is undone, so its changes include a lasting rearrangement."], "nuclei": [{"nucleus": "²H of atom 162", "is": "a hydroxyl's H", "neighbours_(and_how_many_O_each_metal_has)": "nearest O at 0.977 and 1.74 Å; its O has Zn at 1.92 Å (3 O), Zn at 1.96 Å (4 O), Zn at 2.38 Å (6 O)", "C_Q_MHz": {"r²SCAN": 0.248, "LAK": 0.247, "HSE06": 0.249}, "η": {"r²SCAN": 0.04, "LAK": 0.04, "HSE06": 0.04}}, {"nucleus": "¹⁷O of atom 88", "is": "a hydroxyl's O", "neighbours_(and_how_many_O_each_metal_has)": "Zn at 1.92 Å (3 O), Zn at 1.96 Å (4 O), Zn at 2.38 Å (6 O); H at 0.977 Å", "from_the_defect_Å": 0.98, "in_the_perfect_film": "Ga at 1.84 Å (4 O), Zn at 1.96 Å (4 O), Zn at 1.98 Å (4 O), Zn at 2.26 Å (5 O)", "moved_from_there_Å": 2.87, "in_the_perfect_film_in_r²SCAN": {"C_Q_MHz": 3.16, "η": 0.81}, "C_Q_MHz": {"r²SCAN": -5.07, "LAK": -5.32, "HSE06": -5.17}, "η": {"r²SCAN": 0.43, "LAK": 0.35, "HSE06": 0.46}}, {"nucleus": "⁷¹Ga of atom 32", "is": "a metal with a share of the trapped electrons", "neighbours": "O at 1.91, 1.92 and 2.05 Å; nearest metal Zn at 2.42 Å", "from_the_defect_Å": 4.29, "in_the_perfect_film": "O at 1.84, 1.85, 1.86 and 1.91 Å; nearest metal Zn at 3.05 Å", "moved_from_there_Å": 0.35, "s_electrons_gained_in_r²SCAN": 0.14, "in_the_perfect_film_in_r²SCAN": {"C_Q_MHz": 10.3, "η": 0.43}, "C_Q_MHz": {"r²SCAN": -24.6, "LAK": -26.1, "HSE06": -25.9}, "η": {"r²SCAN": 0.67, "LAK": 0.63, "HSE06": 0.64}}, {"nucleus": "⁶⁷Zn of atom 65", "is": "a metal with a share of the trapped electrons", "neighbours": "O at 1.92, 1.96 and 2.11 Å; nearest metal Ga at 2.42 Å", "from_the_defect_Å": 2.41, "in_the_perfect_film": "O at 1.88, 1.98, 2.00 and 2.12 Å; nearest metal Ga at 2.79 Å", "moved_from_there_Å": 0.73, "s_electrons_gained_in_r²SCAN": 0.09, "in_the_perfect_film_in_r²SCAN": {"C_Q_MHz": -25.8, "η": 0.83}, "C_Q_MHz": {"r²SCAN": -22.0, "LAK": -22.8, "HSE06": -23.3}, "η": {"r²SCAN": 0.6, "LAK": 0.57, "HSE06": 0.59}}], "other_atoms_within_4_Å": {"columns": "the atom (and its neighbours), its distance from the defect in Å, C_Q in MHz in the perfect film in r²SCAN, the same here in r²SCAN, LAK and HSE06, and η here in r²SCAN", "rows": ["O 109 (Ga2Zn) 1.74 4.70 -4.46 -4.22 -4.65 0.91", "Zn 40 (4 O) 2.52 21.9 -26.4 -26.6 -27.9 0.53", "O 96 (GaZn2) 2.60 4.85 -4.19 -3.90 -4.40 0.92", "Ga 18 (4 O) 2.62 -8.2 -6.3 -6.3 -6.5 0.96", "Ga 9 (5 O) 2.66 7.3 11.9 11.8 12.2 0.16", "Zn 43 (4 O) 2.69 19.0 20.0 20.4 20.4 0.90", "O 132 (Ga2Zn) 2.74 5.74 5.99 5.57 6.16 0.70", "Zn 51 (6 O, was 5 O) 2.80 -23.8 -26.6 -27.2 -27.5 0.64", "O 98 (GaZn3) 2.84 -2.50 -2.46 -2.31 -2.56 0.39", "O 129 (Ga2Zn2) 2.97 -2.08 2.66 2.57 2.73 0.87", "O 131 (Ga2Zn) 3.45 4.37 4.24 3.91 4.44 0.59", "O 75 (Ga2Zn) 3.48 5.75 5.58 5.16 5.77 0.10", "O 83 (Ga2Zn2, was GaZn3) 3.52 2.55 -3.84 -3.68 -3.94 0.47", "Zn 37 (4 O) 3.53 13.9 12.7 12.8 12.8 0.24", "Zn 70 (4 O) 3.58 28.6 26.6 27.0 26.9 0.49", "O 79 (GaZn2) 3.61 5.25 5.33 4.97 5.53 0.27", "O 117 (GaZn3) 3.74 2.43 2.48 -2.35 2.60 0.94", "Ga 14 (4 O) 3.80 -21.7 -17.3 -17.4 -18.0 0.91", "O 157 (Ga2Zn) 3.81 5.32 5.37 4.95 5.56 0.26", "Ga 35 (4 O) 3.87 21.0 20.6 20.6 21.4 0.86", "O 80 (Ga2Zn2) 3.89 -1.96 2.41 2.31 2.47 0.64", "O 100 (GaZn2, was GaZn3) 3.89 -3.34 4.42 4.11 4.56 0.79"]}, "run_times": ["r²SCAN ground state, with core levels and field gradients, in VASP, 2 runs (162 to 163 atoms): 449 to 551 s each on 16 vCPUs (AMD EPYC, Intel Xeon).", "LAK ground state, with core levels and field gradients, in VASP (163 atoms): 640 s on 16 vCPUs (Intel Xeon).", "HSE06 ground state, with core levels and field gradients, in VASP (163 atoms): 4,051 s on 16 vCPUs (Intel Xeon)."]}